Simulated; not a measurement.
{"formula": "Sb2TeSe2", "space_group": "R3m", "property": "core-level binding energy in X-ray photoemission", "of": {"line": "Se 3d5/2"}, "method": {"name": "HSE06 without the valence electrons' spin–orbit coupling, with a core electron taken out of one atom in a supercell of 45 atoms, and the valence electrons relaxed (ΔSCF)", "program": "dft", "known_error": "In our tests without moments, this calculation in HSE06 put 15 measured lines of elements past Ti too low by 0.4 to 2.8 eV, so only differences between one element's crystals should be set against measurements."}, "notes": ["The hole leaves the supercell charged. The DFT code adds 0.08 eV for its periodic images, with the electrons' permittivity of 16.6 to 30.3 that it gives in r²SCAN.", "Counted from the valence band's top, an energy tells as much of that top as of the atom's charge, and a spectrum that is counted from the Fermi level would lie higher.", "If the valence band's top is mainly of the p states of Te, spin–orbit coupling would raise it, and the energy with it, by tenths of an eV.", "The sites of Se are numbered as the structure lists them, and a value without a site is the mean over its atoms.", "The energies are the calculation's own, with no measured line to set their scale. In the supercell, the DFT code's search for a lower state of the electrons was off. Satellites, vibrations and surfaces are left out.", "The remaining notes are on the crystal's structure and ground state.", "The ground state's two gaps alone don't show whether spin–orbit coupling has inverted the bands.", "Without spin–orbit coupling, a narrow gap in r²SCAN+rVV10 of a compound of Sb, Te, Hg or Tl can be too wide as well as too narrow.", "With spin–orbit coupling a gap in r²SCAN+rVV10 is usually too narrow, unless the bands are inverted, so it needn't be nearer the real one than the gap without."], "caution": "The crystal's structure or ground state is in some doubt; see the notes after the results.", "values": {"binding_energy_from_the_valence_band_top_eV": 52.88, "binding_energy_from_the_valence_band_top_by_site_eV": {"Se1": 52.88, "Se2": 52.89}, "counted_from": "the valence band's top"}, "structure": {"cell": {"a": 4.116, "c": 29.679}, "sites": [["Sb", "3a", 0, 0, 0], ["Sb", "3a", 0, 0, 0.2097], ["Te", "3a", 0, 0, 0.3928], ["Se", "3a", 0, 0, 0.6041], ["Se", "3a", 0, 0, 0.8258]], "relaxed_in": "r²SCAN+rVV10", "starting_structure": "a calculated one from the Materials Project"}, "ground_state": {"method": "r²SCAN+rVV10", "program": "dft", "energy_above_hull_meV_per_atom": 9, "magnetic_order": "none"}, "notes_on_the_results": {"notes": ["The same calculation in plain r²SCAN gives a mean of 53.97 eV. Part of that difference is the core's own, and alike in all of the element's crystals.", "The remaining notes are on the crystal's structure and ground state.", "Learned potentials relaxed some other structures of this formula and put them higher, and DFT didn't calculate them, so one may still be lower."]}, "run_times": {"this_property": ["HSE06 single point (5 atoms, 54 k-points): 25 s on 16 vCPUs (Intel Xeon).", "r²SCAN DFPT permittivity and Born charges with their ground state (5 atoms, 338 k-points, 3,267-point k-mesh for the density and further k-points of its own for the field's response): 82 s on 16 vCPUs (AMD EPYC).", "pydefect, image-charge correction: 1 s on 4 vCPUs (Intel Xeon).", "HSE06 ΔSCF core-level binding energy from a ground state and a spin-polarised core-hole run, 2 runs (45 atoms, 6 k-points): 37 to 44 min each on 32 vCPUs (Intel Xeon).", "r²SCAN+rVV10 single point (5 atoms, 54 k-points): 4 s on 4 vCPUs (AMD EPYC).", "r²SCAN single point (5 atoms, 54 k-points): 12 s on 4 vCPUs (AMD EPYC).", "r²SCAN ΔSCF core-level binding energy from a ground state and a spin-polarised core-hole run, 2 runs (45 atoms, 6 k-points): 1.9 to 2.0 min each on 16 vCPUs (AMD EPYC).", "Together these used 45 vCPU-hours."]}}